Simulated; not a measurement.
{"formula": "MgRh8", "space_group": "I4/mmm", "property": "Bader charges", "method": {"name": "r²SCAN, with Bader's analysis of the density", "program": "our DFT code", "known_error": "In our tests on over 100 crystals, our DFT code's and VASP's mean charges of an element differed by 0.01 e in the median, and by about 0.3 e at most, in perchlorates, where our DFT code's match a calculation with all the electrons."}, "notes": ["Sites are numbered by element in the order of the structure's list, and are given only where an element's atoms differ by 0.05 e or more.", "A Bader charge is not an oxidation state: in a salt it's usually smaller, and in an alloy it also counts how the atoms share the space.", "Our own script averages the atoms' charges, and gives any maximum of the density on a bond between two like atoms of a non-metal or metalloid to those atoms.", "Electrons between the atoms, as in an electride, count as an atom's unless the density has a maximum there."], "caution": "The crystal's structure or ground state is in some doubt; see the notes after the results.", "values": {"mean_charges_e": {"Mg": 1.61, "Rh": -0.2}, "charges_of_unlike_sites_e": {"Rh1": -0.25, "Rh2": -0.15}, "mean_basin_volumes_Å3": {"Mg": 4.9, "Rh": 15.2}}, "structure": {"cell": {"a": 8.126, "c": 3.82}, "sites": [["Mg", "2a", 0, 0, 0], ["Rh", "8h", 0.3298, 0.3298, 0], ["Rh", "8i", 0.3346, 0, 0]], "relaxed_in": "r²SCAN", "starting_structure": "a calculated one from the Open Quantum Materials Database"}, "ground_state": {"method": "r²SCAN", "program": "our DFT code", "energy_above_hull_meV_per_atom": 78, "magnetic_order": "ferromagnetic", "kind_of_order_is_decided_in_this_method": false}, "notes_on_the_results": {"notes": ["The remaining notes are on the crystal's structure and ground state.", "The magnetic order is undecided, since the lowest states are too close to rank with confidence. DFT often gives a metal weak moments that the real one lacks, so this one's may not be real.", "The ground state leaves out spin–orbit coupling, which is strong on Rh, and can change or remove the moments, and with them the order and any gap."]}, "run_times": {"this_property": ["Our DFT code, r²SCAN single point with Bader charges (9 atoms, 648 k-points, spin-polarised): 44 s on 4 vCPUs (AMD EPYC)."]}}